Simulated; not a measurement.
{"material": "amorphous Al₀.₈Ca₀.₂O₁.₄ on 4H-SiC", "family": "amorphous insulators on GaN and silicon carbide", "design": {"channel": "4H-SiC", "host": "Al", "guest": "Ca", "share": 0.2, "nitrogen": 0}, "what": "one periodic stack of amorphous Al₀.₈Ca₀.₂O₁.₄ and 4H-SiC(0001), with two interfaces", "formula": "Al36Ca9C120H24O75Si120", "method": "Quenched from the melt with the learned potential PET-MAD, and partly relaxed in r²SCAN with the channel's inner planes held. The barriers use this stack's line-up, HSE06 edges for the channel, and dielectric-dependent PBE0 edges for the vibrating glass. The channel is two mirrored halves, whose backs are capped with hydrogen and face each other across a gap.", "check_against_measurements": {"summary": "Barriers for holes were compared with 18 photoemission values from three groups, mostly of simple oxides on GaN. A change of insulator within one group's values was 0.63 eV off, against 1.03 eV for predicting no change, but among the metal oxides alone it was hardly better than predicting no change. Barriers for electrons failed the same check (1.6 eV off, no better than no change), and oxynitrides, the interface's own dipole and the other properties are unchecked.", "properties": {"barrier for holes": {"bar": "missed, with an error in a change of 0.63 eV, where 0.5 was allowed and predicting no change gives 1.03", "least_change_taken_as_resolved": "0.65 eV"}}, "failed": {"barrier for electrons": "an error in a change of 1.63 eV, against a bar of 0.50 and 1.60 for predicting no change"}}, "known_limit": "Against 12 measured cases on GaN and SiC, ten of this method's conduction edges were within about 0.8 eV, as often high as low. MgO's was about 3 eV too low, and that of an oxide of Al and Ti 1.5 eV too high. So a change in the barrier for electrons between insulators was no better than predicting none.", "caveats": ["By our own rule, a cell is partly crystallised if its cations' strongest Bragg peak is over half a perfect crystal's. Glassy ones have 0.15 to 0.4 of it, and some lie between.", "The hybrid's gaps of these glasses can miss those of real films by about 2 eV either way. Silica's is 9.9 eV against a measured 8.9 (Afanas'ev and Stesmans, 2000), and MgO's barriers on GaN are 2.3 eV for holes and 0.1 for electrons, against a measured 1.2 and 2.8 (Supardan and colleagues, 2019)."], "against_photoemission": "This very pair wasn't compared. In the check's Al₂O₃ on 4H-SiC, the insulator's conduction edge over the channel's valence edge is 0.82 eV below one group's measured value, and the barrier for holes is 0.71 eV above one group's measured value. This design may miss by another amount.", "quench_ps": 13.8, "partly_crystallised": false, "strongest_bragg_peak_of_the_cations": 0.165, "barriers_ev": {"electrons": 0.888, "holes": 2.956}, "r2scan_gap_at_one_k_point_ev": 2.893, "largest_force_left_ev_angstrom": 0.064, "structure_from_learned_potential": {"lattice_angstrom": [[9.228, 5.328, 0.0], [-9.228, 5.328, 0.0], [0.0, 0.0, 45.365]], "sites_fractional": [["Si", 0.9997, 0.5024, 0.6053], ["Si", 0.1713, 0.843, 0.606], ["Si", 0.0009, 0.0083, 0.6029], ["Si", 0.1678, 0.334, 0.6027], ["Si", 0.3366, 0.6706, 0.6052], ["Si", 0.3378, 0.1737, 0.6031], ["Si", 0.5044, 0.5047, 0.6034], ["Si", 0.6689, 0.8399, 0.6034], ["Si", 0.4999, 0.0024, 0.6029], ["Si", 0.6708, 0.34, 0.6047], ["Si", 0.8357, 0.6716, 0.604], ["Si", 0.8374, 0.1707, 0.6042], ["C", 0.1687, 0.6719, 0.5927], ["C", 0.3355, 0.0042, 0.5898], ["C", 0.1699, 0.1699, 0.589], ["C", 0.3356, 0.5039, 0.591], ["C", 0.4997, 0.8362, 0.5897], ["C", 0.5048, 0.3388, 0.5898], ["C", 0.6695, 0.6723, 0.5901], ["C", 0.8339, 0.0048, 0.5893], ["C", 0.6686, 0.1706, 0.5917], ["C", 0.8356, 0.5046, 0.59], ["C", 0.003, 0.8388, 0.5915], ["C", 0.0018, 0.3372, 0.5899], ["Si", 0.1669, 0.6677, 0.5496], ["Si", 0.3333, 0.0001, 0.5484], ["Si", 0.1671, 0.167, 0.5481], ["Si", 0.3337, 0.5009, 0.5488], ["Si", 0.4995, 0.8335, 0.5484], ["Si", 0.5011, 0.3344, 0.5484], ["Si", 0.6672, 0.6675, 0.5485], ["Si", 0.8333, 0.001, 0.5482], ["Si", 0.6671, 0.1675, 0.5489], ["Si", 0.8335, 0.5006, 0.5487], ["Si", 0.0007, 0.834, 0.549], ["Si", 0.0, 0.3339, 0.5486], ["C", 0.1667, 0.5, 0.5348], ["C", 0.3333, 0.8333, 0.5348], ["C", 0.1667, 1.0, 0.5348], ["C", 0.3333, 0.3333, 0.5348], ["C", 0.5, 0.6667, 0.5348], ["C", 0.5, 0.1667, 0.5348], ["C", 0.6667, 0.5, 0.5348], ["C", 0.8333, 0.8333, 0.5348], ["C", 0.6667, 1.0, 0.5348], ["C", 0.8333, 0.3333, 0.5348], ["C", 0.0, 0.6667, 0.5348], ["C", 0.0, 0.1667, 0.5348], ["Si", 0.1667, 0.5, 0.4931], ["Si", 0.3333, 0.8333, 0.4931], ["Si", 0.1667, 1.0, 0.4931], ["Si", 0.3333, 0.3333, 0.4931], ["Si", 0.5, 0.6667, 0.4931], ["Si", 0.5, 0.1667, 0.4931], ["Si", 0.6667, 0.5, 0.4931], ["Si", 0.8333, 0.8333, 0.4931], ["Si", 0.6667, 1.0, 0.4931], ["Si", 0.8333, 0.3333, 0.4931], ["Si", 0.0, 0.6667, 0.4931], ["Si", 0.0, 0.1667, 0.4931], ["C", 0.1667, 0.6667, 0.4792], ["C", 0.3333, 0.0, 0.4792], ["C", 0.1667, 0.1667, 0.4792], ["C", 0.3333, 0.5, 0.4792], ["C", 0.5, 0.8333, 0.4792], ["C", 0.5, 0.3333, 0.4792], ["C", 0.6667, 0.6667, 0.4792], ["C", 0.8333, 0.0, 0.4792], ["C", 0.6667, 0.1667, 0.4792], ["C", 0.8333, 0.5, 0.4792], ["C", 0.0, 0.8333, 0.4792], ["C", 0.0, 0.3333, 0.4792], ["Si", 0.1667, 0.6667, 0.4376], ["Si", 0.3333, 0.0, 0.4376], ["Si", 0.1667, 0.1667, 0.4376], ["Si", 0.3333, 0.5, 0.4376], ["Si", 0.5, 0.8333, 0.4376], ["Si", 0.5, 0.3333, 0.4376], ["Si", 0.6667, 0.6667, 0.4376], ["Si", 0.8333, 0.0, 0.4376], ["Si", 0.6667, 0.1667, 0.4376], ["Si", 0.8333, 0.5, 0.4376], ["Si", 0.0, 0.8333, 0.4376], ["Si", 0.0, 0.3333, 0.4376], ["C", 1.0, 0.5, 0.4238], ["C", 0.1667, 0.8333, 0.4238], ["C", 0.0, 0.0, 0.4238], ["C", 0.1667, 0.3333, 0.4238], ["C", 0.3333, 0.6667, 0.4238], ["C", 0.3333, 0.1667, 0.4238], ["C", 0.5, 0.5, 0.4238], ["C", 0.6667, 0.8333, 0.4238], ["C", 0.5, 1.0, 0.4238], ["C", 0.6667, 0.3333, 0.4238], ["C", 0.8333, 0.6667, 0.4238], ["C", 0.8333, 0.1667, 0.4238], ["Si", 1.0, 0.5, 0.3821], ["Si", 0.1667, 0.8333, 0.3821], ["Si", 0.0, 0.0, 0.3821], ["Si", 0.1667, 0.3333, 0.3821], ["Si", 0.3333, 0.6667, 0.3821], ["Si", 0.3333, 0.1667, 0.3821], ["Si", 0.5, 0.5, 0.3821], ["Si", 0.6667, 0.8333, 0.3821], ["Si", 0.5, 1.0, 0.3821], ["Si", 0.6667, 0.3333, 0.3821], ["Si", 0.8333, 0.6667, 0.3821], ["Si", 0.8333, 0.1667, 0.3821], ["C", 0.1667, 0.6667, 0.3682], ["C", 0.3333, 0.0, 0.3682], ["C", 0.1667, 0.1667, 0.3682], ["C", 0.3333, 0.5, 0.3682], ["C", 0.5, 0.8333, 0.3682], ["C", 0.5, 0.3333, 0.3682], ["C", 0.6667, 0.6667, 0.3682], ["C", 0.8333, 0.0, 0.3682], ["C", 0.6667, 0.1667, 0.3682], ["C", 0.8333, 0.5, 0.3682], ["C", 0.0, 0.8333, 0.3682], ["C", 0.0, 0.3333, 0.3682], ["H", 0.1667, 0.6667, 0.3446], ["H", 0.3333, 0.0, 0.3446], ["H", 0.1667, 0.1667, 0.3446], ["H", 0.3333, 0.5, 0.3446], ["H", 0.5, 0.8333, 0.3446], ["H", 0.5, 0.3333, 0.3446], ["H", 0.6667, 0.6667, 0.3446], ["H", 0.8333, 0.0, 0.3446], ["H", 0.6667, 0.1667, 0.3446], ["H", 0.8333, 0.5, 0.3446], ["H", 0.0, 0.8333, 0.3446], ["H", 0.0, 0.3333, 0.3446], ["Si", 0.9994, 0.5026, 0.0001], ["Si", 0.1629, 0.8335, 0.001], ["Si", 0.9985, 0.0032, 0.0004], ["Si", 0.1659, 0.3392, 0.9998], ["Si", 0.3359, 0.6691, 0.9997], ["Si", 0.3279, 0.1602, 0.0028], ["Si", 0.4923, 0.4959, 0.0015], ["Si", 0.6665, 0.8342, 0.9978], ["Si", 0.4955, 0.9976, 0.9994], ["Si", 0.6626, 0.3348, 0.9987], ["Si", 0.8379, 0.6726, 0.9997], ["Si", 0.8355, 0.1708, 0.9982], ["C", 0.1667, 0.6682, 0.0134], ["C", 0.3309, 0.9968, 0.0152], ["C", 0.1658, 0.1709, 0.0137], ["C", 0.3312, 0.5015, 0.0149], ["C", 0.5015, 0.8354, 0.0134], ["C", 0.4971, 0.3309, 0.0143], ["C", 0.6648, 0.6654, 0.0123], ["C", 0.8309, 0.0022, 0.013], ["C", 0.6653, 0.1681, 0.0117], ["C", 0.8304, 0.5006, 0.0129], ["C", 0.9996, 0.8366, 0.015], ["C", 0.9991, 0.3352, 0.014], ["Si", 0.1668, 0.6669, 0.0553], ["Si", 0.3329, 0.999, 0.0562], ["Si", 0.1662, 0.1677, 0.0556], ["Si", 0.3327, 0.5002, 0.0559], ["Si", 0.5007, 0.8339, 0.0551], ["Si", 0.5, 0.3331, 0.0559], ["Si", 0.6665, 0.6669, 0.0549], ["Si", 0.8324, 0.0004, 0.0549], ["Si", 0.6667, 0.167, 0.0546], ["Si", 0.8325, 0.4998, 0.0551], ["Si", 0.9998, 0.8338, 0.0559], ["Si", 0.9998, 0.3334, 0.0554], ["C", 0.1667, 0.5, 0.0693], ["C", 0.3333, 0.8333, 0.0693], ["C", 0.1667, 1.0, 0.0693], ["C", 0.3333, 0.3333, 0.0693], ["C", 0.5, 0.6667, 0.0693], ["C", 0.5, 0.1667, 0.0693], ["C", 0.6667, 0.5, 0.0693], ["C", 0.8333, 0.8333, 0.0693], ["C", 0.6667, 1.0, 0.0693], ["C", 0.8333, 0.3333, 0.0693], ["C", 0.0, 0.6667, 0.0693], ["C", 0.0, 0.1667, 0.0693], ["Si", 0.1667, 0.5, 0.111], ["Si", 0.3333, 0.8333, 0.111], ["Si", 0.1667, 1.0, 0.111], ["Si", 0.3333, 0.3333, 0.111], ["Si", 0.5, 0.6667, 0.111], ["Si", 0.5, 0.1667, 0.111], ["Si", 0.6667, 0.5, 0.111], ["Si", 0.8333, 0.8333, 0.111], ["Si", 0.6667, 1.0, 0.111], ["Si", 0.8333, 0.3333, 0.111], ["Si", 0.0, 0.6667, 0.111], ["Si", 0.0, 0.1667, 0.111], ["C", 0.1667, 0.6667, 0.1249], ["C", 0.3333, 0.0, 0.1249], ["C", 0.1667, 0.1667, 0.1249], ["C", 0.3333, 0.5, 0.1249], ["C", 0.5, 0.8333, 0.1249], ["C", 0.5, 0.3333, 0.1249], ["C", 0.6667, 0.6667, 0.1249], ["C", 0.8333, 0.0, 0.1249], ["C", 0.6667, 0.1667, 0.1249], ["C", 0.8333, 0.5, 0.1249], ["C", 0.0, 0.8333, 0.1249], ["C", 0.0, 0.3333, 0.1249], ["Si", 0.1667, 0.6667, 0.1665], ["Si", 0.3333, 0.0, 0.1665], ["Si", 0.1667, 0.1667, 0.1665], ["Si", 0.3333, 0.5, 0.1665], ["Si", 0.5, 0.8333, 0.1665], ["Si", 0.5, 0.3333, 0.1665], ["Si", 0.6667, 0.6667, 0.1665], ["Si", 0.8333, 0.0, 0.1665], ["Si", 0.6667, 0.1667, 0.1665], ["Si", 0.8333, 0.5, 0.1665], ["Si", 0.0, 0.8333, 0.1665], ["Si", 0.0, 0.3333, 0.1665], ["C", 1.0, 0.5, 0.1803], ["C", 0.1667, 0.8333, 0.1803], ["C", 0.0, 0.0, 0.1803], ["C", 0.1667, 0.3333, 0.1803], ["C", 0.3333, 0.6667, 0.1803], ["C", 0.3333, 0.1667, 0.1803], ["C", 0.5, 0.5, 0.1803], ["C", 0.6667, 0.8333, 0.1803], ["C", 0.5, 1.0, 0.1803], ["C", 0.6667, 0.3333, 0.1803], ["C", 0.8333, 0.6667, 0.1803], ["C", 0.8333, 0.1667, 0.1803], ["Si", 1.0, 0.5, 0.222], ["Si", 0.1667, 0.8333, 0.222], ["Si", 0.0, 0.0, 0.222], ["Si", 0.1667, 0.3333, 0.222], ["Si", 0.3333, 0.6667, 0.222], ["Si", 0.3333, 0.1667, 0.222], ["Si", 0.5, 0.5, 0.222], ["Si", 0.6667, 0.8333, 0.222], ["Si", 0.5, 1.0, 0.222], ["Si", 0.6667, 0.3333, 0.222], ["Si", 0.8333, 0.6667, 0.222], ["Si", 0.8333, 0.1667, 0.222], ["C", 0.1667, 0.6667, 0.2359], ["C", 0.3333, 0.0, 0.2359], ["C", 0.1667, 0.1667, 0.2359], ["C", 0.3333, 0.5, 0.2359], ["C", 0.5, 0.8333, 0.2359], ["C", 0.5, 0.3333, 0.2359], ["C", 0.6667, 0.6667, 0.2359], ["C", 0.8333, 0.0, 0.2359], ["C", 0.6667, 0.1667, 0.2359], ["C", 0.8333, 0.5, 0.2359], ["C", 0.0, 0.8333, 0.2359], ["C", 0.0, 0.3333, 0.2359], ["H", 0.1667, 0.6667, 0.2595], ["H", 0.3333, 0.0, 0.2595], ["H", 0.1667, 0.1667, 0.2595], ["H", 0.3333, 0.5, 0.2595], ["H", 0.5, 0.8333, 0.2595], ["H", 0.5, 0.3333, 0.2595], ["H", 0.6667, 0.6667, 0.2595], ["H", 0.8333, 0.0, 0.2595], ["H", 0.6667, 0.1667, 0.2595], ["H", 0.8333, 0.5, 0.2595], ["H", 0.0, 0.8333, 0.2595], ["H", 0.0, 0.3333, 0.2595], ["O", 0.5179, 0.8454, 0.6951], ["O", 0.5682, 0.0066, 0.851], ["O", 0.3763, 0.2929, 0.9157], ["O", 0.3824, 0.0736, 0.6937], ["O", 0.6504, 0.5223, 0.6934], ["O", 0.7651, 0.0239, 0.7412], ["O", 0.9177, 0.1179, 0.8001], ["O", 0.8523, 0.194, 0.9621], ["O", 0.5235, 0.6037, 0.9188], ["Al", 0.4644, 0.3096, 0.9497], ["Al", 0.5027, 0.0216, 0.8179], ["O", 0.9931, 0.0259, 0.6382], ["Ca", 0.3057, 0.4462, 0.7571], ["O", 0.12, 0.4725, 0.8582], ["O", 0.7896, 0.8489, 0.691], ["Al", 0.3171, 0.9848, 0.9454], ["O", 0.3337, 0.1474, 0.966], ["Al", 0.3324, 0.6897, 0.7894], ["Al", 0.3793, 0.219, 0.7718], ["O", 0.4744, 0.9931, 0.9635], ["O", 0.3589, 0.6814, 0.6419], ["O", 0.5528, 0.0885, 0.7389], ["Al", 0.5104, 0.8433, 0.6557], ["Al", 0.7528, 0.6905, 0.7109], ["Al", 0.7547, 0.4592, 0.8622], ["O", 0.4292, 0.7675, 0.7548], ["O", 0.8502, 0.1819, 0.6407], ["O", 0.1632, 0.5282, 0.7849], ["O", 0.8684, 0.694, 0.9642], ["Al", 0.6841, 0.3685, 0.7992], ["O", 0.6627, 0.4579, 0.8302], ["Al", 0.9882, 0.4696, 0.7703], ["O", 0.3861, 0.4404, 0.8652], ["Ca", 0.8295, 0.5245, 0.9299], ["Al", 0.6009, 0.7757, 0.7709], ["O", 0.2782, 0.2573, 0.7981], ["O", 0.165, 0.3609, 0.9631], ["O", 0.0225, 0.025, 0.7521], ["Al", 0.0075, 0.3569, 0.9458], ["O", 0.0636, 0.7798, 0.769], ["O", 0.3714, 0.0828, 0.8138], ["O", 0.3513, 0.1746, 0.6386], ["Al", 0.6733, 0.5108, 0.6557], ["O", 0.8263, 0.6653, 0.6404], ["O", 0.2084, 0.0946, 0.8636], ["Al", 0.2382, 0.1259, 0.8258], ["O", 0.4544, 0.4586, 0.9655], ["O", 0.5175, 0.5034, 0.6396], ["O", 0.6458, 0.906, 0.9038], ["Al", 0.6866, 0.8888, 0.7139], ["O", 0.3068, 0.5487, 0.7126], ["Al", 0.9782, 0.4554, 0.8802], ["O", 0.6269, 0.9405, 0.7914], ["O", 0.6469, 0.1814, 0.7989], ["Al", 0.974, 0.8837, 0.7782], ["O", 0.0027, 0.0043, 0.965], ["Al", 0.676, 0.7859, 0.9255], ["Ca", 0.9841, 0.8502, 0.8756], ["Al", 0.373, 0.9946, 0.7278], ["O", 0.649, 0.4502, 0.8926], ["O", 0.0121, 0.3131, 0.6833], ["O", 0.848, 0.8021, 0.9158], ["O", 0.093, 0.9516, 0.8099], ["Al", 0.2881, 0.1127, 0.8984], ["O", 0.248, 0.8044, 0.7199], ["Al", 0.9547, 0.3434, 0.7182], ["O", 0.9321, 0.7284, 0.7143], ["O", 0.9952, 0.4983, 0.9641], ["O", 0.6453, 0.7273, 0.7364], ["O", 0.9311, 0.5996, 0.8789], ["Al", 0.3488, 0.0314, 0.657], ["O", 0.1879, 0.8747, 0.6424], ["Al", 0.3489, 0.5305, 0.942], ["O", 0.4641, 0.6318, 0.7931], ["Ca", 0.6518, 0.1012, 0.9248], ["O", 0.0201, 0.5286, 0.7338], ["O", 0.6391, 0.3404, 0.9613], ["O", 0.2984, 0.0296, 0.7596], ["Ca", 0.9592, 0.3276, 0.8241], ["O", 0.6698, 0.8322, 0.9623], ["Al", 0.0632, 0.712, 0.7328], ["O", 0.9845, 0.4906, 0.6408], ["Al", 0.1457, 0.1595, 0.7254], ["O", 0.731, 0.8614, 0.8463], ["Al", 0.5854, 0.8696, 0.8671], ["O", 0.3484, 0.6623, 0.9645], ["O", 0.8675, 0.2757, 0.758], ["Al", 0.2915, 0.5356, 0.8748], ["O", 0.1653, 0.3204, 0.6384], ["Al", 0.4886, 0.4534, 0.8956], ["O", 0.6845, 0.3574, 0.6415], ["O", 0.1619, 0.8482, 0.9646], ["Al", 0.8751, 0.3377, 0.6626], ["Al", 0.2286, 0.9162, 0.7916], ["O", 0.4834, 0.9875, 0.6409], ["O", 0.4319, 0.7011, 0.8606], ["Al", 0.7759, 0.9502, 0.8126], ["Al", 0.3632, 0.7248, 0.7189], ["O", 0.2347, 0.4984, 0.912], ["Ca", 0.5903, 0.3047, 0.7169], ["O", 0.6588, 0.8522, 0.6388], ["O", 0.3278, 0.2636, 0.7365], ["O", 0.7996, 0.3301, 0.6977], ["Ca", 0.9951, 0.8714, 0.6709], ["O", 0.8747, 0.4682, 0.7965], ["O", 0.333, 0.8399, 0.8045], ["O", 0.102, 0.1154, 0.689], ["O", 0.4187, 0.0723, 0.9132], ["O", 0.8228, 0.3412, 0.8582], ["Al", 0.9917, 0.8662, 0.9435], ["Al", 0.9385, 0.1352, 0.7605], ["Ca", 0.5528, 0.5959, 0.8337], ["O", 0.789, 0.8221, 0.788], ["O", 0.144, 0.9591, 0.9174], ["O", 0.5665, 0.3492, 0.7697], ["Al", 0.6781, 0.1068, 0.7653], ["Al", 0.0282, 0.18, 0.6611], ["O", 0.0743, 0.2749, 0.7376], ["Ca", 0.3276, 0.4732, 0.67], ["O", 0.9195, 0.3643, 0.9138]]}, "structure_after_r2scan": {"lattice_angstrom": [[9.228, 5.328, 0.0], [-9.228, 5.328, 0.0], [0.0, 0.0, 45.365]], "sites_fractional": [["Si", 0.9989, 0.4981, 0.6054], ["Si", 0.1703, 0.8387, 0.6057], ["Si", 0.9997, 0.0035, 0.6028], ["Si", 0.1666, 0.3293, 0.6026], ["Si", 0.3354, 0.6671, 0.605], ["Si", 0.3369, 0.1696, 0.6033], ["Si", 0.5037, 0.5012, 0.6035], ["Si", 0.6686, 0.8366, 0.6035], ["Si", 0.4995, 0.9988, 0.603], ["Si", 0.6693, 0.3355, 0.6045], ["Si", 0.8344, 0.667, 0.604], ["Si", 0.8367, 0.167, 0.6041], ["C", 0.1676, 0.6682, 0.5926], ["C", 0.3352, 0.001, 0.5899], ["C", 0.1692, 0.1658, 0.589], ["C", 0.3347, 0.5004, 0.5911], ["C", 0.4994, 0.8331, 0.5898], ["C", 0.5033, 0.3352, 0.5898], ["C", 0.6688, 0.6693, 0.5902], ["C", 0.8333, 0.0014, 0.5893], ["C", 0.6678, 0.1669, 0.5916], ["C", 0.835, 0.5008, 0.5901], ["C", 0.0018, 0.8347, 0.5914], ["C", 0.0014, 0.334, 0.5899], ["Si", 0.1667, 0.6669, 0.5496], ["Si", 0.3333, 0.9997, 0.5485], ["Si", 0.1671, 0.1663, 0.5481], ["Si", 0.3336, 0.5002, 0.5488], ["Si", 0.4994, 0.8331, 0.5484], ["Si", 0.5008, 0.3337, 0.5485], ["Si", 0.6671, 0.6671, 0.5486], ["Si", 0.8332, 0.0004, 0.5483], ["Si", 0.6669, 0.1668, 0.549], ["Si", 0.8335, 0.5, 0.5488], ["Si", 0.0004, 0.8332, 0.549], ["Si", 0.9999, 0.3333, 0.5486], ["C", 0.1667, 0.5, 0.5348], ["C", 0.3333, 0.8333, 0.5348], ["C", 0.1667, 1.0, 0.5348], ["C", 0.3333, 0.3333, 0.5348], ["C", 0.5, 0.6667, 0.5348], ["C", 0.5, 0.1667, 0.5348], ["C", 0.6667, 0.5, 0.5348], ["C", 0.8333, 0.8333, 0.5348], ["C", 0.6667, 1.0, 0.5348], ["C", 0.8333, 0.3333, 0.5348], ["C", 0.0, 0.6667, 0.5348], ["C", 0.0, 0.1667, 0.5348], ["Si", 0.1667, 0.5, 0.4931], ["Si", 0.3333, 0.8333, 0.4931], ["Si", 0.1667, 1.0, 0.4931], ["Si", 0.3333, 0.3333, 0.4931], ["Si", 0.5, 0.6667, 0.4931], ["Si", 0.5, 0.1667, 0.4931], ["Si", 0.6667, 0.5, 0.4931], ["Si", 0.8333, 0.8333, 0.4931], ["Si", 0.6667, 1.0, 0.4931], ["Si", 0.8333, 0.3333, 0.4931], ["Si", 0.0, 0.6667, 0.4931], ["Si", 0.0, 0.1667, 0.4931], ["C", 0.1667, 0.6667, 0.4792], ["C", 0.3333, 0.0, 0.4792], ["C", 0.1667, 0.1667, 0.4792], ["C", 0.3333, 0.5, 0.4792], ["C", 0.5, 0.8333, 0.4792], ["C", 0.5, 0.3333, 0.4792], ["C", 0.6667, 0.6667, 0.4792], ["C", 0.8333, 0.0, 0.4792], ["C", 0.6667, 0.1667, 0.4792], ["C", 0.8333, 0.5, 0.4792], ["C", 0.0, 0.8333, 0.4792], ["C", 0.0, 0.3333, 0.4792], ["Si", 0.1667, 0.6667, 0.4376], ["Si", 0.3333, 0.0, 0.4376], ["Si", 0.1667, 0.1667, 0.4376], ["Si", 0.3333, 0.5, 0.4376], ["Si", 0.5, 0.8333, 0.4376], ["Si", 0.5, 0.3333, 0.4376], ["Si", 0.6667, 0.6667, 0.4376], ["Si", 0.8333, 0.0, 0.4376], ["Si", 0.6667, 0.1667, 0.4376], ["Si", 0.8333, 0.5, 0.4376], ["Si", 0.0, 0.8333, 0.4376], ["Si", 0.0, 0.3333, 0.4376], ["C", 1.0, 0.5, 0.4238], ["C", 0.1667, 0.8333, 0.4238], ["C", 0.0, 0.0, 0.4238], ["C", 0.1667, 0.3333, 0.4238], ["C", 0.3333, 0.6667, 0.4238], ["C", 0.3333, 0.1667, 0.4238], ["C", 0.5, 0.5, 0.4238], ["C", 0.6667, 0.8333, 0.4238], ["C", 0.5, 1.0, 0.4238], ["C", 0.6667, 0.3333, 0.4238], ["C", 0.8333, 0.6667, 0.4238], ["C", 0.8333, 0.1667, 0.4238], ["Si", 1.0, 0.5, 0.3821], ["Si", 0.1667, 0.8333, 0.3821], ["Si", 0.0, 0.0, 0.3821], ["Si", 0.1667, 0.3333, 0.3821], ["Si", 0.3333, 0.6667, 0.3821], ["Si", 0.3333, 0.1667, 0.3821], ["Si", 0.5, 0.5, 0.3821], ["Si", 0.6667, 0.8333, 0.3821], ["Si", 0.5, 1.0, 0.3821], ["Si", 0.6667, 0.3333, 0.3821], ["Si", 0.8333, 0.6667, 0.3821], ["Si", 0.8333, 0.1667, 0.3821], ["C", 0.1667, 0.6667, 0.3682], ["C", 0.3333, 0.0, 0.3682], ["C", 0.1667, 0.1667, 0.3682], ["C", 0.3333, 0.5, 0.3682], ["C", 0.5, 0.8333, 0.3682], ["C", 0.5, 0.3333, 0.3682], ["C", 0.6667, 0.6667, 0.3682], ["C", 0.8333, 0.0, 0.3682], ["C", 0.6667, 0.1667, 0.3682], ["C", 0.8333, 0.5, 0.3682], ["C", 0.0, 0.8333, 0.3682], ["C", 0.0, 0.3333, 0.3682], ["H", 0.1667, 0.6667, 0.3446], ["H", 0.3333, 0.0, 0.3446], ["H", 0.1667, 0.1667, 0.3446], ["H", 0.3333, 0.5, 0.3446], ["H", 0.5, 0.8333, 0.3446], ["H", 0.5, 0.3333, 0.3446], ["H", 0.6667, 0.6667, 0.3446], ["H", 0.8333, 0.0, 0.3446], ["H", 0.6667, 0.1667, 0.3446], ["H", 0.8333, 0.5, 0.3446], ["H", 0.0, 0.8333, 0.3446], ["H", 0.0, 0.3333, 0.3446], ["Si", 0.9983, 0.5, 0.0005], ["Si", 0.1624, 0.8311, 0.0014], ["Si", 0.9981, 0.0006, 0.0002], ["Si", 0.1651, 0.3361, 0.9999], ["Si", 0.3358, 0.6664, 0.9995], ["Si", 0.3278, 0.1582, 0.0028], ["Si", 0.4915, 0.4938, 0.0017], ["Si", 0.6667, 0.832, 0.9977], ["Si", 0.4944, 0.9947, 0.9999], ["Si", 0.663, 0.3336, 0.9991], ["Si", 0.8375, 0.6697, 0.9998], ["Si", 0.8334, 0.1674, 0.9989], ["C", 0.1668, 0.6661, 0.0133], ["C", 0.3302, 0.995, 0.0153], ["C", 0.1654, 0.1682, 0.0135], ["C", 0.3304, 0.4993, 0.0149], ["C", 0.5014, 0.833, 0.0133], ["C", 0.4966, 0.3293, 0.0143], ["C", 0.6643, 0.6632, 0.0121], ["C", 0.8308, 0.9997, 0.013], ["C", 0.664, 0.1659, 0.0119], ["C", 0.8303, 0.499, 0.0133], ["C", 0.9989, 0.8344, 0.0151], ["C", 0.9981, 0.3327, 0.0142], ["Si", 0.167, 0.6666, 0.0552], ["Si", 0.3326, 0.9986, 0.0562], ["Si", 0.1661, 0.1672, 0.0555], ["Si", 0.3325, 0.4999, 0.0559], ["Si", 0.5007, 0.8334, 0.055], ["Si", 0.4998, 0.3327, 0.0559], ["Si", 0.6663, 0.6664, 0.0548], ["Si", 0.8324, 0.9999, 0.0549], ["Si", 0.6664, 0.1665, 0.0547], ["Si", 0.8324, 0.4995, 0.0552], ["Si", 0.9997, 0.8335, 0.0559], ["Si", 0.9997, 0.3329, 0.0554], ["C", 0.1667, 0.5, 0.0693], ["C", 0.3333, 0.8333, 0.0693], ["C", 0.1667, 1.0, 0.0693], ["C", 0.3333, 0.3333, 0.0693], ["C", 0.5, 0.6667, 0.0693], ["C", 0.5, 0.1667, 0.0693], ["C", 0.6667, 0.5, 0.0693], ["C", 0.8333, 0.8333, 0.0693], ["C", 0.6667, 1.0, 0.0693], ["C", 0.8333, 0.3333, 0.0693], ["C", 0.0, 0.6667, 0.0693], ["C", 0.0, 0.1667, 0.0693], ["Si", 0.1667, 0.5, 0.111], ["Si", 0.3333, 0.8333, 0.111], ["Si", 0.1667, 1.0, 0.111], ["Si", 0.3333, 0.3333, 0.111], ["Si", 0.5, 0.6667, 0.111], ["Si", 0.5, 0.1667, 0.111], ["Si", 0.6667, 0.5, 0.111], ["Si", 0.8333, 0.8333, 0.111], ["Si", 0.6667, 1.0, 0.111], ["Si", 0.8333, 0.3333, 0.111], ["Si", 0.0, 0.6667, 0.111], ["Si", 0.0, 0.1667, 0.111], ["C", 0.1667, 0.6667, 0.1249], ["C", 0.3333, 0.0, 0.1249], ["C", 0.1667, 0.1667, 0.1249], ["C", 0.3333, 0.5, 0.1249], ["C", 0.5, 0.8333, 0.1249], ["C", 0.5, 0.3333, 0.1249], ["C", 0.6667, 0.6667, 0.1249], ["C", 0.8333, 0.0, 0.1249], ["C", 0.6667, 0.1667, 0.1249], ["C", 0.8333, 0.5, 0.1249], ["C", 0.0, 0.8333, 0.1249], ["C", 0.0, 0.3333, 0.1249], ["Si", 0.1667, 0.6667, 0.1665], ["Si", 0.3333, 0.0, 0.1665], ["Si", 0.1667, 0.1667, 0.1665], ["Si", 0.3333, 0.5, 0.1665], ["Si", 0.5, 0.8333, 0.1665], ["Si", 0.5, 0.3333, 0.1665], ["Si", 0.6667, 0.6667, 0.1665], ["Si", 0.8333, 0.0, 0.1665], ["Si", 0.6667, 0.1667, 0.1665], ["Si", 0.8333, 0.5, 0.1665], ["Si", 0.0, 0.8333, 0.1665], ["Si", 0.0, 0.3333, 0.1665], ["C", 1.0, 0.5, 0.1803], ["C", 0.1667, 0.8333, 0.1803], ["C", 0.0, 0.0, 0.1803], ["C", 0.1667, 0.3333, 0.1803], ["C", 0.3333, 0.6667, 0.1803], ["C", 0.3333, 0.1667, 0.1803], ["C", 0.5, 0.5, 0.1803], ["C", 0.6667, 0.8333, 0.1803], ["C", 0.5, 1.0, 0.1803], ["C", 0.6667, 0.3333, 0.1803], ["C", 0.8333, 0.6667, 0.1803], ["C", 0.8333, 0.1667, 0.1803], ["Si", 1.0, 0.5, 0.222], ["Si", 0.1667, 0.8333, 0.222], ["Si", 0.0, 0.0, 0.222], ["Si", 0.1667, 0.3333, 0.222], ["Si", 0.3333, 0.6667, 0.222], ["Si", 0.3333, 0.1667, 0.222], ["Si", 0.5, 0.5, 0.222], ["Si", 0.6667, 0.8333, 0.222], ["Si", 0.5, 1.0, 0.222], ["Si", 0.6667, 0.3333, 0.222], ["Si", 0.8333, 0.6667, 0.222], ["Si", 0.8333, 0.1667, 0.222], ["C", 0.1667, 0.6667, 0.2359], ["C", 0.3333, 0.0, 0.2359], ["C", 0.1667, 0.1667, 0.2359], ["C", 0.3333, 0.5, 0.2359], ["C", 0.5, 0.8333, 0.2359], ["C", 0.5, 0.3333, 0.2359], ["C", 0.6667, 0.6667, 0.2359], ["C", 0.8333, 0.0, 0.2359], ["C", 0.6667, 0.1667, 0.2359], ["C", 0.8333, 0.5, 0.2359], ["C", 0.0, 0.8333, 0.2359], ["C", 0.0, 0.3333, 0.2359], ["H", 0.1667, 0.6667, 0.2595], ["H", 0.3333, 0.0, 0.2595], ["H", 0.1667, 0.1667, 0.2595], ["H", 0.3333, 0.5, 0.2595], ["H", 0.5, 0.8333, 0.2595], ["H", 0.5, 0.3333, 0.2595], ["H", 0.6667, 0.6667, 0.2595], ["H", 0.8333, 0.0, 0.2595], ["H", 0.6667, 0.1667, 0.2595], ["H", 0.8333, 0.5, 0.2595], ["H", 0.0, 0.8333, 0.2595], ["H", 0.0, 0.3333, 0.2595], ["O", 0.5183, 0.8291, 0.6951], ["O", 0.5875, 0.9955, 0.8499], ["O", 0.3874, 0.2878, 0.9154], ["O", 0.3778, 0.0566, 0.6939], ["O", 0.6537, 0.5062, 0.6933], ["O", 0.7683, 0.0038, 0.7408], ["O", 0.9232, 0.1005, 0.7993], ["O", 0.8472, 0.1873, 0.9626], ["O", 0.5407, 0.5984, 0.9193], ["Al", 0.4676, 0.3081, 0.9503], ["Al", 0.5082, 0.0007, 0.8179], ["O", 0.9919, 0.0157, 0.6382], ["Ca", 0.3119, 0.4311, 0.7561], ["O", 0.1322, 0.4631, 0.8575], ["O", 0.7891, 0.8286, 0.6907], ["Al", 0.3175, 0.981, 0.9452], ["O", 0.337, 0.1447, 0.9661], ["Al", 0.3372, 0.6681, 0.7899], ["Al", 0.3864, 0.2049, 0.7708], ["O", 0.4716, 0.9862, 0.964], ["O", 0.357, 0.6765, 0.6418], ["O", 0.5568, 0.0695, 0.7374], ["Al", 0.5094, 0.8367, 0.6556], ["Al", 0.7565, 0.6731, 0.711], ["Al", 0.7652, 0.4462, 0.8619], ["O", 0.4312, 0.7456, 0.7549], ["O", 0.8497, 0.1747, 0.6406], ["O", 0.1685, 0.506, 0.785], ["O", 0.8691, 0.6883, 0.9642], ["Al", 0.6884, 0.3479, 0.7988], ["O", 0.6694, 0.4379, 0.8298], ["Al", 0.9937, 0.4486, 0.7706], ["O", 0.4004, 0.4328, 0.8646], ["Ca", 0.8365, 0.5189, 0.93], ["Al", 0.6049, 0.7566, 0.7707], ["O", 0.2879, 0.2389, 0.7979], ["O", 0.1614, 0.3547, 0.9633], ["O", 0.0286, 0.0076, 0.7517], ["Al", 0.0032, 0.3478, 0.9475], ["O", 0.0696, 0.7631, 0.7694], ["O", 0.3739, 0.0567, 0.8165], ["O", 0.3495, 0.1674, 0.639], ["Al", 0.6718, 0.5021, 0.6554], ["O", 0.8249, 0.6572, 0.6404], ["O", 0.2124, 0.0844, 0.8638], ["Al", 0.2464, 0.1099, 0.826], ["O", 0.4519, 0.4541, 0.9657], ["O", 0.517, 0.499, 0.6398], ["O", 0.6555, 0.8949, 0.9035], ["Al", 0.687, 0.8697, 0.7134], ["O", 0.308, 0.5328, 0.7124], ["Al", 0.9928, 0.4499, 0.88], ["O", 0.6325, 0.921, 0.7908], ["O", 0.6456, 0.1597, 0.7976], ["Al", 0.9809, 0.8674, 0.7783], ["O", 0.0027, 0.9989, 0.9649], ["Al", 0.6894, 0.7802, 0.9259], ["Ca", 0.9931, 0.8415, 0.8749], ["Al", 0.3749, 0.9786, 0.7278], ["O", 0.6609, 0.4449, 0.8918], ["O", 0.0187, 0.3022, 0.6833], ["O", 0.8606, 0.7981, 0.9157], ["O", 0.0991, 0.9358, 0.81], ["Al", 0.2974, 0.1077, 0.898], ["O", 0.2511, 0.7882, 0.7204], ["Al", 0.9584, 0.3271, 0.7183], ["O", 0.9357, 0.712, 0.7147], ["O", 0.9917, 0.4915, 0.9647], ["O", 0.6466, 0.7083, 0.7361], ["O", 0.9415, 0.5912, 0.8779], ["Al", 0.3466, 0.0231, 0.6568], ["O", 0.1867, 0.8672, 0.6421], ["Al", 0.3616, 0.5343, 0.9414], ["O", 0.4708, 0.6126, 0.7932], ["Ca", 0.6466, 0.0774, 0.9264], ["O", 0.0247, 0.5113, 0.7343], ["O", 0.6418, 0.3411, 0.9619], ["O", 0.3089, 0.0142, 0.7608], ["Ca", 0.9669, 0.3079, 0.8251], ["O", 0.673, 0.8307, 0.962], ["Al", 0.0663, 0.6943, 0.7331], ["O", 0.9865, 0.4828, 0.641], ["Al", 0.15, 0.1426, 0.7249], ["O", 0.7457, 0.8472, 0.8462], ["Al", 0.6008, 0.8582, 0.8665], ["O", 0.3505, 0.6588, 0.9643], ["O", 0.8707, 0.2562, 0.7572], ["Al", 0.3057, 0.5284, 0.8732], ["O", 0.1644, 0.3115, 0.6382], ["Al", 0.501, 0.4484, 0.8954], ["O", 0.6796, 0.3496, 0.6412], ["O", 0.161, 0.845, 0.9648], ["Al", 0.8831, 0.3291, 0.6628], ["Al", 0.2351, 0.8983, 0.7927], ["O", 0.4826, 0.9817, 0.641], ["O", 0.4465, 0.6925, 0.8589], ["Al", 0.7824, 0.9333, 0.8121], ["Al", 0.3651, 0.7085, 0.7191], ["O", 0.2577, 0.5013, 0.9104], ["Ca", 0.5937, 0.2864, 0.7155], ["O", 0.6585, 0.848, 0.6389], ["O", 0.3319, 0.2457, 0.736], ["O", 0.8052, 0.3161, 0.6978], ["Ca", 0.994, 0.8574, 0.6702], ["O", 0.8792, 0.4427, 0.7969], ["O", 0.3387, 0.8192, 0.8046], ["O", 0.1021, 0.0988, 0.6887], ["O", 0.4248, 0.0635, 0.9131], ["O", 0.8356, 0.3303, 0.8589], ["Al", 0.0003, 0.8619, 0.9442], ["Al", 0.9422, 0.1163, 0.7599], ["Ca", 0.5695, 0.5839, 0.8331], ["O", 0.7946, 0.8031, 0.7877], ["O", 0.1546, 0.9575, 0.9182], ["O", 0.5737, 0.3336, 0.769], ["Al", 0.6805, 0.0875, 0.7643], ["Al", 0.0332, 0.1688, 0.6611], ["O", 0.0785, 0.257, 0.7371], ["Ca", 0.3251, 0.4691, 0.6686], ["O", 0.9357, 0.3641, 0.914]]}, "definitions": "The barrier for holes is the channel's valence edge less the insulator's, and that for electrons is the insulator's conduction edge less the channel's. By our own rule, the glass's valence edge passes over one filled level for every 20 anions, which in oxides usually puts it 0.2 to 0.7 eV under the highest, and with nitrogen can put it further. Its conduction edge passes over up to as many empty levels that are spread over fewer than ten atoms.", "run_times": ["r²SCAN and HSE06 on the channel's crystal (8 atoms): 8 s on 16 vCPUs (Intel Xeon).", "melt, quench and vibrations of the glass with PET-MAD, 6 runs (120 atoms): 2,624 to 3,227 s each on 4 vCPUs (AMD EPYC).", "r²SCAN relaxation of the glass in the DFT code, 6 runs (120 atoms): 98 to 275 s each on 16 vCPUs (AMD EPYC).", "levels of the glass in the DFT code, once with HSE06 and twice with dielectric-dependent PBE0, 6 runs (120 atoms): 168 to 495 s each on 16 vCPUs (AMD EPYC, Intel Xeon).", "melt and quench of the insulator on the channel with PET-MAD, 10 runs (288 atoms): 1,172 to 2,865 s each on 16 vCPUs (AMD EPYC).", "r²SCAN relaxation of the stack in the DFT code, 10 runs (384 atoms): 182 to 597 s each on 16 vCPUs (Intel Xeon)."]}